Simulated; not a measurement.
{"formula": "C36H36Fe2O2S2Sn", "space_group": "P1", "property": "electric field gradients and quadrupole couplings", "method": {"name": "r²SCAN+rVV10", "program": "dft", "known_error": "In our tests on 74 crystals, 83 quadrupole couplings of various elements lay typically 10% from the measured ones, and within 25% four times in five, though small ones can be far off."}, "notes": ["The gradients are for atoms at rest. Vzz is the tensor's principal value of largest size. A coupling is the size of eQVzz/h, for the isotope's tabulated quadrupole moment Q (Stone, IAEA, INDC(NDS)-0833, 2021). A site's number counts its element's sites in the structure's order.", "Spin–orbit coupling is left out, which can move the gradients at and beside Sn. In our tests it moved some heavy elements' by next to nothing, and Bi's in Bi₂Se₃ by over half.", "Our tests had no ²H. Where water or a CH₃, NH₃ or NH₄ group turns, a measured coupling is an average, and can be far smaller.", "The remaining notes are on the crystal's structure and ground state.", "In a crystal of molecules, the gap in r²SCAN+rVV10 was typically 35 to 45% narrower than by G₀W₀ in our tests."], "caution": "Some of these results are doubtful; see the notes after them.", "values": {"sites": {"Fe1": {"Vzz_1e21_V_per_m2": 11.5, "asymmetry": 0.11}, "Fe2": {"Vzz_1e21_V_per_m2": 11.5, "asymmetry": 0.06}, "Sn": {"Vzz_1e21_V_per_m2": 12.6, "asymmetry": 0.83}, "H1": {"Vzz_1e21_V_per_m2": 2.97, "asymmetry": 0.06, "isotope": "2H", "quadrupole_coupling_size_MHz": 0.205, "highest_NQR_line_MHz": 0.157}, "H2": {"Vzz_1e21_V_per_m2": 2.86, "asymmetry": 0.04, "isotope": "2H", "quadrupole_coupling_size_MHz": 0.197, "highest_NQR_line_MHz": 0.15}, "H3": {"Vzz_1e21_V_per_m2": 2.98, "asymmetry": 0.06, "isotope": "2H", "quadrupole_coupling_size_MHz": 0.206, "highest_NQR_line_MHz": 0.158}, "H4": {"Vzz_1e21_V_per_m2": 2.97, "asymmetry": 0.06, "isotope": "2H", "quadrupole_coupling_size_MHz": 0.205, "highest_NQR_line_MHz": 0.157}, "H5": {"Vzz_1e21_V_per_m2": 2.96, "asymmetry": 0.04, "isotope": "2H", "quadrupole_coupling_size_MHz": 0.204, "highest_NQR_line_MHz": 0.155}, "H6": {"Vzz_1e21_V_per_m2": 2.89, "asymmetry": 0.04, "isotope": "2H", "quadrupole_coupling_size_MHz": 0.199, "highest_NQR_line_MHz": 0.151}, "H7": {"Vzz_1e21_V_per_m2": 2.82, "asymmetry": 0.06, "isotope": "2H", "quadrupole_coupling_size_MHz": 0.195, "highest_NQR_line_MHz": 0.149}, "H8": {"Vzz_1e21_V_per_m2": 2.94, "asymmetry": 0.05, "isotope": "2H", "quadrupole_coupling_size_MHz": 0.203, "highest_NQR_line_MHz": 0.155}, "H9": {"Vzz_1e21_V_per_m2": 2.96, "asymmetry": 0.06, "isotope": "2H", "quadrupole_coupling_size_MHz": 0.205, "highest_NQR_line_MHz": 0.156}, "H10": {"Vzz_1e21_V_per_m2": 2.9, "asymmetry": 0.04, "isotope": "2H", "quadrupole_coupling_size_MHz": 0.2, "highest_NQR_line_MHz": 0.152}, "H11": {"Vzz_1e21_V_per_m2": 2.89, "asymmetry": 0.03, "isotope": "2H", "quadrupole_coupling_size_MHz": 0.2, "highest_NQR_line_MHz": 0.151}, "H12": {"Vzz_1e21_V_per_m2": 2.97, "asymmetry": 0.05, "isotope": "2H", "quadrupole_coupling_size_MHz": 0.205, "highest_NQR_line_MHz": 0.157}, "H13": {"Vzz_1e21_V_per_m2": 2.75, "asymmetry": 0.03, "isotope": "2H", "quadrupole_coupling_size_MHz": 0.19, "highest_NQR_line_MHz": 0.144}, "H14": {"Vzz_1e21_V_per_m2": 2.76, "asymmetry": 0.03, "isotope": "2H", "quadrupole_coupling_size_MHz": 0.191, "highest_NQR_line_MHz": 0.144}, "H15": {"Vzz_1e21_V_per_m2": 2.96, "asymmetry": 0.05, "isotope": "2H", "quadrupole_coupling_size_MHz": 0.205, "highest_NQR_line_MHz": 0.156}, "H16": {"Vzz_1e21_V_per_m2": 2.86, "asymmetry": 0.07, "isotope": "2H", "quadrupole_coupling_size_MHz": 0.197, "highest_NQR_line_MHz": 0.152}, "H17": {"Vzz_1e21_V_per_m2": 2.91, "asymmetry": 0.06, "isotope": "2H", "quadrupole_coupling_size_MHz": 0.201, "highest_NQR_line_MHz": 0.154}, "H18": {"Vzz_1e21_V_per_m2": 2.8, "asymmetry": 0.06, "isotope": "2H", "quadrupole_coupling_size_MHz": 0.194, "highest_NQR_line_MHz": 0.148}, "H19": {"Vzz_1e21_V_per_m2": 2.82, "asymmetry": 0.04, "isotope": "2H", "quadrupole_coupling_size_MHz": 0.195, "highest_NQR_line_MHz": 0.148}, "H20": {"Vzz_1e21_V_per_m2": 2.99, "asymmetry": 0.06, "isotope": "2H", "quadrupole_coupling_size_MHz": 0.206, "highest_NQR_line_MHz": 0.158}, "H21": {"Vzz_1e21_V_per_m2": 2.83, "asymmetry": 0.07, "isotope": "2H", "quadrupole_coupling_size_MHz": 0.196, "highest_NQR_line_MHz": 0.15}, "H22": {"Vzz_1e21_V_per_m2": 2.98, "asymmetry": 0.06, "isotope": "2H", "quadrupole_coupling_size_MHz": 0.206, "highest_NQR_line_MHz": 0.157}, "H23": {"Vzz_1e21_V_per_m2": 2.95, "asymmetry": 0.06, "isotope": "2H", "quadrupole_coupling_size_MHz": 0.204, "highest_NQR_line_MHz": 0.156}, "H24": {"Vzz_1e21_V_per_m2": 2.91, "asymmetry": 0.06, "isotope": "2H", "quadrupole_coupling_size_MHz": 0.201, "highest_NQR_line_MHz": 0.154}, "H25": {"Vzz_1e21_V_per_m2": 3.0, "asymmetry": 0.06, "isotope": "2H", "quadrupole_coupling_size_MHz": 0.207, "highest_NQR_line_MHz": 0.159}, "H26": {"Vzz_1e21_V_per_m2": 2.81, "asymmetry": 0.03, "isotope": "2H", "quadrupole_coupling_size_MHz": 0.194, "highest_NQR_line_MHz": 0.147}, "H27": {"Vzz_1e21_V_per_m2": 2.9, "asymmetry": 0.02, "isotope": "2H", "quadrupole_coupling_size_MHz": 0.201, "highest_NQR_line_MHz": 0.152}, "H28": {"Vzz_1e21_V_per_m2": 2.98, "asymmetry": 0.06, "isotope": "2H", "quadrupole_coupling_size_MHz": 0.206, "highest_NQR_line_MHz": 0.157}, "H29": {"Vzz_1e21_V_per_m2": 3.02, "asymmetry": 0.05, "isotope": "2H", "quadrupole_coupling_size_MHz": 0.209, "highest_NQR_line_MHz": 0.159}, "H30": {"Vzz_1e21_V_per_m2": 2.88, "asymmetry": 0.04, "isotope": "2H", "quadrupole_coupling_size_MHz": 0.199, "highest_NQR_line_MHz": 0.151}, "H31": {"Vzz_1e21_V_per_m2": 2.9, "asymmetry": 0.06, "isotope": "2H", "quadrupole_coupling_size_MHz": 0.201, "highest_NQR_line_MHz": 0.154}, "H32": {"Vzz_1e21_V_per_m2": 2.89, "asymmetry": 0.08, "isotope": "2H", "quadrupole_coupling_size_MHz": 0.2, "highest_NQR_line_MHz": 0.154}, "H33": {"Vzz_1e21_V_per_m2": 2.92, "asymmetry": 0.04, "isotope": "2H", "quadrupole_coupling_size_MHz": 0.201, "highest_NQR_line_MHz": 0.153}, "H34": {"Vzz_1e21_V_per_m2": 2.83, "asymmetry": 0.03, "isotope": "2H", "quadrupole_coupling_size_MHz": 0.195, "highest_NQR_line_MHz": 0.148}, "H35": {"Vzz_1e21_V_per_m2": 2.91, "asymmetry": 0.06, "isotope": "2H", "quadrupole_coupling_size_MHz": 0.201, "highest_NQR_line_MHz": 0.154}, "H36": {"Vzz_1e21_V_per_m2": 2.81, "asymmetry": 0.04, "isotope": "2H", "quadrupole_coupling_size_MHz": 0.195, "highest_NQR_line_MHz": 0.148}, "C1": {"Vzz_1e21_V_per_m2": 1.99, "asymmetry": 0.36}, "C2": {"Vzz_1e21_V_per_m2": 1.2, "asymmetry": 0.76}, "C3": {"Vzz_1e21_V_per_m2": 1.73, "asymmetry": 0.48}, "C4": {"Vzz_1e21_V_per_m2": 1.76, "asymmetry": 0.2}, "C5": {"Vzz_1e21_V_per_m2": 2.41, "asymmetry": 0.77}, "C6": {"Vzz_1e21_V_per_m2": -0.141, "asymmetry": 0.42}, "C7": {"Vzz_1e21_V_per_m2": 2.29, "asymmetry": 0.4}, "C8": {"Vzz_1e21_V_per_m2": 2.12, "asymmetry": 0.18}, "C9": {"Vzz_1e21_V_per_m2": 2.2, "asymmetry": 0.42}, "C10": {"Vzz_1e21_V_per_m2": 1.89, "asymmetry": 0.3}, "C11": {"Vzz_1e21_V_per_m2": 2.09, "asymmetry": 0.27}, "C12": {"Vzz_1e21_V_per_m2": 2.03, "asymmetry": 0.84}, "C13": {"Vzz_1e21_V_per_m2": 3.08, "asymmetry": 0.2}, "C14": {"Vzz_1e21_V_per_m2": -1.24, "asymmetry": 0.79}, "C15": {"Vzz_1e21_V_per_m2": -2.24, "asymmetry": 0.27}, "C16": {"Vzz_1e21_V_per_m2": 1.84, "asymmetry": 0.48}, "C17": {"Vzz_1e21_V_per_m2": 0.7, "asymmetry": 0.37}, "C18": {"Vzz_1e21_V_per_m2": 2.92, "asymmetry": 0.04}, "C19": {"Vzz_1e21_V_per_m2": 1.5, "asymmetry": 0.59}, "C20": {"Vzz_1e21_V_per_m2": 3.0, "asymmetry": 0.06}, "C21": {"Vzz_1e21_V_per_m2": 1.86, "asymmetry": 0.33}, "C22": {"Vzz_1e21_V_per_m2": 2.62, "asymmetry": 0.16}, "C23": {"Vzz_1e21_V_per_m2": 3.23, "asymmetry": 0.24}, "C24": {"Vzz_1e21_V_per_m2": 2.01, "asymmetry": 0.21}, "C25": {"Vzz_1e21_V_per_m2": 3.16, "asymmetry": 0.27}, "C26": {"Vzz_1e21_V_per_m2": 1.96, "asymmetry": 0.34}, "C27": {"Vzz_1e21_V_per_m2": 2.91, "asymmetry": 0.13}, "C28": {"Vzz_1e21_V_per_m2": 2.79, "asymmetry": 0.05}, "C29": {"Vzz_1e21_V_per_m2": 1.93, "asymmetry": 0.21}, "C30": {"Vzz_1e21_V_per_m2": 1.98, "asymmetry": 0.28}, "C31": {"Vzz_1e21_V_per_m2": 2.6, "asymmetry": 0.18}, "C32": {"Vzz_1e21_V_per_m2": 1.99, "asymmetry": 0.31}, "C33": {"Vzz_1e21_V_per_m2": 0.67, "asymmetry": 0.19}, "C34": {"Vzz_1e21_V_per_m2": 0.46, "asymmetry": 0.88}, "C35": {"Vzz_1e21_V_per_m2": -2.2, "asymmetry": 0.45}, "C36": {"Vzz_1e21_V_per_m2": 2.96, "asymmetry": 0.11}, "O1": {"Vzz_1e21_V_per_m2": 16.6, "asymmetry": 0.22, "Vzz_axis": "towards a neighbouring S", "isotope": "17O", "quadrupole_coupling_size_MHz": 10.3, "highest_NQR_line_MHz": 3.06}, "O2": {"Vzz_1e21_V_per_m2": 16.1, "asymmetry": 0.28, "Vzz_axis": "towards a neighbouring S", "isotope": "17O", "quadrupole_coupling_size_MHz": 9.99, "highest_NQR_line_MHz": 2.95}, "S1": {"Vzz_1e21_V_per_m2": -18.7, "asymmetry": 0.2, "isotope": "33S", "quadrupole_coupling_size_MHz": 31.4, "highest_NQR_line_MHz": 15.8}, "S2": {"Vzz_1e21_V_per_m2": -19.1, "asymmetry": 0.23, "isotope": "33S", "quadrupole_coupling_size_MHz": 32.0, "highest_NQR_line_MHz": 16.2}}}, "structure": {"cell": {"a": 7.497, "b": 10.729, "c": 10.691, "alpha": 64.36, "beta": 83.87, "gamma": 76.55}, "sites": [["Fe", "1a", -0.007, 0.0041, -0.0013], ["Fe", "1a", 0.3901, 0.1693, 0.3728], ["Sn", "1a", 0.1798, 0.2353, 0.681], ["H", "1a", 0.009, 0.1982, 0.4086], ["H", "1a", 0.1229, 0.5743, 0.8835], ["H", "1a", 0.1021, 0.7131, 0.0744], ["H", "1a", 0.1437, 0.378, 0.1713], ["H", "1a", 0.1693, 0.4653, 0.731], ["H", "1a", 0.188, 0.3123, 0.8911], ["H", "1a", 0.2218, 0.9374, 0.4774], ["H", "1a", 0.2555, 0.8307, 0.204], ["H", "1a", 0.3207, 0.0775, 0.0141], ["H", "1a", 0.3294, 0.593, 0.5651], ["H", "1a", 0.3846, 0.3483, 0.7836], ["H", "1a", 0.4365, 0.2253, 0.092], ["H", "1a", 0.4469, 0.5155, 0.9027], ["H", "1a", 0.4266, 0.5202, 0.0661], ["H", "1a", 0.4812, 0.9548, 0.2812], ["H", "1a", 0.462, 0.7803, 0.8978], ["H", "1a", 0.5061, 0.9735, 0.6335], ["H", "1a", 0.5496, 0.6917, 0.633], ["H", "1a", 0.5905, 0.3848, 0.0399], ["H", "1a", 0.6835, 0.3072, 0.2642], ["H", "1a", 0.6824, 0.5761, 0.2265], ["H", "1a", 0.6772, 0.1223, 0.8299], ["H", "1a", 0.6746, 0.892, 0.0743], ["H", "1a", 0.6863, 0.9352, 0.8028], ["H", "1a", 0.7562, 0.0278, 0.4254], ["H", "1a", 0.8249, 0.8024, 0.5682], ["H", "1a", 0.8151, 0.3552, 0.6451], ["H", "1a", 0.8451, 0.2966, 0.8701], ["H", "1a", 0.8409, 0.9279, 0.2636], ["H", "1a", 0.8589, 0.1988, 0.6173], ["H", "1a", 0.8988, 0.4173, 0.9866], ["H", "1a", 0.905, 0.6708, 0.2975], ["H", "1a", 0.9159, 0.3583, 0.4876], ["H", "1a", 0.9685, 0.6365, 0.6065], ["H", "1a", 0.9507, 0.1749, 0.1389], ["H", "1a", 0.9864, 0.7736, 0.443], ["C", "1a", 0.1236, 0.1701, 0.3491], ["C", "1a", 0.1329, 0.9083, 0.8826], ["C", "1a", 0.1475, 0.8121, 0.0269], ["C", "1a", 0.1951, 0.2652, 0.2234], ["C", "1a", 0.2056, 0.0302, 0.8584], ["C", "1a", 0.237, 0.355, 0.784], ["C", "1a", 0.2338, 0.0318, 0.3846], ["C", "1a", 0.2304, 0.8732, 0.094], ["C", "1a", 0.2654, 0.0051, 0.9918], ["C", "1a", 0.3497, 0.1849, 0.1814], ["C", "1a", 0.3731, 0.0411, 0.2812], ["C", "1a", 0.3998, 0.2074, 0.5436], ["C", "1a", 0.4573, 0.6076, 0.5088], ["C", "1a", 0.4593, 0.3146, 0.4201], ["C", "1a", 0.4984, 0.5712, 0.3977], ["C", "1a", 0.5204, 0.0771, 0.5566], ["C", "1a", 0.5252, 0.4964, 0.9923], ["C", "1a", 0.5821, 0.6632, 0.546], ["C", "1a", 0.6116, 0.2528, 0.3584], ["C", "1a", 0.6067, 0.7346, 0.8977], ["C", "1a", 0.6506, 0.1049, 0.4451], ["C", "1a", 0.6554, 0.5986, 0.3175], ["C", "1a", 0.6641, 0.5879, 0.9467], ["C", "1a", 0.7314, 0.1038, 0.9275], ["C", "1a", 0.7471, 0.6824, 0.4733], ["C", "1a", 0.7297, 0.9829, 0.0564], ["C", "1a", 0.7321, 0.8216, 0.8438], ["C", "1a", 0.7792, 0.6534, 0.3563], ["C", "1a", 0.8204, 0.1969, 0.9486], ["C", "1a", 0.8169, 1.0023, 0.1569], ["C", "1a", 0.8515, 0.531, 0.946], ["C", "1a", 0.8736, 0.1342, 0.0906], ["C", "1a", 0.8884, 0.728, 0.5238], ["C", "1a", 0.9093, 0.2929, 0.5983], ["C", "1a", 0.9168, 0.7629, 0.8382], ["C", "1a", 0.9784, 0.6177, 0.8905], ["O", "1a", 0.1767, 0.4963, 0.444], ["O", "1a", 0.2386, 0.7853, 0.7138], ["S", "1a", 0.0725, 0.8764, 0.7457], ["S", "1a", 0.3418, 0.4943, 0.3516]], "relaxed_in": "r²SCAN+rVV10", "starting_structure": "a measured one from the Crystallography Open Database"}, "ground_state": {"method": "r²SCAN+rVV10", "program": "dft", "energy_above_hull_meV_per_atom": 241, "magnetic_order": "none"}, "notes_on_the_results": {"notes": ["By Löwdin's projections, O1's p orbital along the axis of Vzz holds 1.36 electrons, and the two across it 1.80 each on average; O2's p orbital along the axis of Vzz holds 1.37 electrons, and the two across it 1.80 each on average. These counts move charge from anions to cations, so they compare only between sites with like neighbours, and to about 0.03 electron. In our tests such counts followed large changes of a gradient, but not always those of about 10%.", "Where the asymmetry is near 1, Vzz's sign and axis say little."]}, "run_times": {"this_property": ["r²SCAN+rVV10 single point with electric field gradients (79 atoms, 60 k-points): 2.2 min on 16 vCPUs (Intel Xeon).", "r²SCAN+rVV10 single point (79 atoms, 60 k-points): 1.9 min on 16 vCPUs (Intel Xeon).", "Together these used 67 vCPU-minutes."]}}